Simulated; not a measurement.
{"material": "amorphous Ga₀.₉Er₀.₁O₁.₀₉N₀.₂₇ on GaN", "family": "amorphous insulators on GaN and silicon carbide", "design": {"channel": "GaN", "host": "Ga", "guest": "Er", "share": 0.1, "nitrogen": 0.2}, "what": "one cell of amorphous Ga₀.₉Er₀.₁O₁.₀₉N₀.₂₇", "formula": "Er5Ga47N14O57", "method": "Quenched from the melt with the learned potential PET-MAD, which also gave the vibrations, and relaxed with its cell in r²SCAN (our DFT code). The gap with vibrations is from one snapshot, so its difference from the gap at rest is noisy. A gap is at Γ. It passes over one filled level for every 20 anions, and up to as many empty ones that are spread over fewer than ten atoms. The optical permittivity is from r²SCAN in VASP.", "check_against_measurements": {"summary": "Barriers for holes were compared with 18 photoemission values from three groups, mostly of simple oxides on GaN. A change of insulator within one group's values was 0.63 eV off, against 1.03 eV for predicting no change, but among the metal oxides alone it was hardly better than predicting no change. Barriers for electrons failed the same check (1.6 eV off, no better than no change), and oxynitrides, the interface's own dipole and the other properties are unchecked.", "properties": {"barrier for holes": {"bar": "missed, with an error in a change of 0.63 eV, where 0.5 was allowed and predicting no change gives 1.03", "least_change_taken_as_resolved": "0.65 eV"}}, "failed": {"barrier for electrons": "an error in a change of 1.63 eV, against a bar of 0.50 and 1.60 for predicting no change"}}, "known_limit": "Against 12 measured cases on GaN and SiC, ten of this method's conduction edges were within about 0.8 eV, as often high as low. MgO's was about 3 eV too low, and that of an oxide of Al and Ti 1.5 eV too high. So a change in the barrier for electrons between insulators was no better than predicting none. Where our DFT code holds a lanthanide's 4f shell in the core, it uses pslibrary's PAW files with an added f projector. That projector was set by agreement with VASP, so a repeat in VASP isn't wholly independent.", "caveats": ["The learned potential treated Er as Y. DFT has Er with its 4f shell in the core, so the edges leave out any 4f levels.", "By our own rule, a cell is partly crystallised if its cations' strongest Bragg peak is over half a perfect crystal's. Glassy ones have 0.15 to 0.4 of it, and some lie between.", "The hybrid's gaps of these glasses can miss those of real films by about 2 eV either way. Silica's is 9.9 eV against a measured 8.9 (Afanas'ev and Stesmans, 2000), and MgO's barriers on GaN are 2.3 eV for holes and 0.1 for electrons, against a measured 1.2 and 2.8 (Supardan and colleagues, 2019)."], "quench_ps": 14.7, "partly_crystallised": false, "density_g_cm3": 5.603, "optical_permittivity_zz": 3.946, "gap_ev": {"r2scan": 2.266, "hse06": 3.277, "dielectric_dependent_pbe0": 4.036, "dielectric_dependent_pbe0_with_vibrations": 3.845}, "cations": {"Er": {"anions_around": 6.8, "median_bond_angstrom": 2.282}, "Ga": {"anions_around": 4.298, "median_bond_angstrom": 1.901}}, "largest_force_left_ev_angstrom": 0.123, "structure_from_learned_potential": {"lattice_angstrom": [[11.607, 0.0, 0.0], [0.0, 11.607, 0.0], [0.0, 0.0, 11.607]], "sites_fractional": [["Ga", 0.536, 0.7563, 0.5423], ["O", 0.9565, 0.6094, 0.8], ["O", 0.1963, 0.5069, 0.3711], ["O", 0.2705, 0.4929, 0.9206], ["Ga", 0.0557, 0.9242, 0.6277], ["Er", 0.9879, 0.4519, 0.4073], ["O", 0.6623, 0.4457, 0.7567], ["Ga", 0.988, 0.5138, 0.6794], ["Ga", 0.2673, 0.4648, 0.7536], ["Ga", 0.2666, 0.5373, 0.2318], ["Ga", 0.591, 0.9862, 0.4028], ["O", 0.1135, 0.318, 0.4817], ["O", 0.6537, 0.9948, 0.5553], ["O", 0.0608, 0.0602, 0.5465], ["Ga", 0.1347, 0.9207, 0.8823], ["Ga", 0.2083, 0.7719, 0.079], ["Ga", 0.6276, 0.114, 0.6627], ["O", 0.9711, 0.6396, 0.3304], ["Ga", 0.3537, 0.7292, 0.7698], ["Ga", 0.4898, 0.2144, 0.4379], ["N", 0.1753, 0.8985, 0.7315], ["Ga", 0.9983, 0.1888, 0.8722], ["O", 0.9641, 0.4521, 0.1946], ["O", 0.3484, 0.2641, 0.9739], ["O", 0.0756, 0.0629, 0.9343], ["O", 0.0518, 0.5291, 0.9757], ["O", 0.3445, 0.2751, 0.4002], ["Ga", 0.3421, 0.2668, 0.1383], ["O", 0.492, 0.0918, 0.3269], ["O", 0.6525, 0.0151, 0.8001], ["Ga", 0.3884, 0.2311, 0.6933], ["O", 0.3101, 0.4869, 0.5811], ["O", 0.4793, 0.6277, 0.8099], ["Ga", 0.7909, 0.1977, 0.3571], ["O", 0.8897, 0.4163, 0.6072], ["O", 0.8963, 0.6666, 0.0688], ["O", 0.2461, 0.2198, 0.6254], ["N", 0.6005, 0.2402, 0.8942], ["O", 0.6275, 0.2629, 0.3622], ["Ga", 0.2793, 0.9788, 0.1879], ["Ga", 0.109, 0.1491, 0.0738], ["N", 0.6685, 0.0551, 0.0862], ["N", 0.52, 0.4736, 0.9948], ["Ga", 0.9083, 0.1214, 0.5986], ["Ga", 0.0008, 0.6055, 0.1752], ["Ga", 0.8841, 0.5548, 0.9449], ["Ga", 0.791, 0.8994, 0.3209], ["Er", 0.509, 0.5086, 0.6399], ["Er", 0.2138, 0.6578, 0.5332], ["Ga", 0.5933, 0.0884, 0.941], ["O", 0.4944, 0.2903, 0.1754], ["O", 0.0727, 0.8007, 0.5269], ["O", 0.3265, 0.7197, 0.9586], ["N", 0.5079, 0.8446, 0.407], ["O", 0.4615, 0.0305, 0.0012], ["Ga", 0.1053, 0.2877, 0.6402], ["O", 0.8105, 0.8596, 0.8897], ["O", 0.0483, 0.5682, 0.5477], ["Ga", 0.4121, 0.8725, 0.9826], ["Ga", 0.9191, 0.8085, 0.9956], ["O", 0.5649, 0.8183, 0.0045], ["N", 0.2581, 0.1278, 0.1267], ["O", 0.2689, 0.9526, 0.9574], ["O", 0.6556, 0.7743, 0.6468], ["Ga", 0.4725, 0.3383, 0.9031], ["Ga", 0.4548, 0.6813, 0.338], ["O", 0.9854, 0.1161, 0.1682], ["Ga", 0.1021, 0.6463, 0.8696], ["Ga", 0.5245, 0.4571, 0.1603], ["N", 0.0806, 0.7844, 0.9562], ["O", 0.1139, 0.4155, 0.7354], ["O", 0.4261, 0.8682, 0.8019], ["O", 0.8239, 0.3751, 0.3492], ["Ga", 0.6075, 0.1551, 0.2164], ["O", 0.5329, 0.6132, 0.4652], ["Ga", 0.3215, 0.9689, 0.7145], ["O", 0.3051, 0.7362, 0.387], ["Ga", 0.6748, 0.4196, 0.3795], ["Ga", 0.651, 0.8954, 0.111], ["N", 0.5068, 0.1919, 0.5944], ["Ga", 0.8319, 0.0979, 0.0889], ["Ga", 0.2593, 0.392, 0.4633], ["O", 0.8856, 0.931, 0.0944], ["O", 0.2174, 0.6335, 0.7518], ["Ga", 0.4058, 0.5803, 0.9534], ["O", 0.3596, 0.105, 0.792], ["Ga", 0.8165, 0.006, 0.8227], ["Er", 0.2138, 0.1211, 0.4648], ["O", 0.762, 0.2041, 0.6695], ["Ga", 0.7514, 0.2755, 0.9201], ["N", 0.8495, 0.1423, 0.9231], ["Ga", 0.0047, 0.9581, 0.1969], ["O", 0.3286, 0.9851, 0.5555], ["O", 0.6697, 0.471, 0.2262], ["O", 0.8108, 0.8094, 0.4612], ["O", 0.3519, 0.8465, 0.1385], ["Ga", 0.1591, 0.4175, 0.0085], ["O", 0.9518, 0.9, 0.3282], ["O", 0.2647, 0.9876, 0.3427], ["Ga", 0.6614, 0.495, 0.9124], ["O", 0.1612, 0.6383, 0.1588], ["O", 0.7385, 0.6306, 0.8995], ["O", 0.2403, 0.3956, 0.1473], ["N", 0.4072, 0.3793, 0.7582], ["Ga", 0.8138, 0.3958, 0.1688], ["O", 0.8982, 0.1987, 0.4656], ["O", 0.0793, 0.2799, 0.9815], ["N", 0.7946, 0.4173, 0.991], ["Er", 0.6392, 0.7751, 0.8371], ["O", 0.6463, 0.4239, 0.5327], ["O", 0.1397, 0.9001, 0.1573], ["Ga", 0.329, 0.1044, 0.9532], ["O", 0.7788, 0.2331, 0.1808], ["Ga", 0.3498, 0.8864, 0.4297], ["O", 0.9959, 0.2058, 0.7171], ["Ga", 0.7462, 0.3631, 0.6442], ["O", 0.3913, 0.7216, 0.6136], ["Ga", 0.9643, 0.7666, 0.4207], ["Ga", 0.7646, 0.8842, 0.5933], ["N", 0.884, 0.9695, 0.6732], ["O", 0.7035, 0.8108, 0.2258], ["N", 0.4238, 0.5693, 0.2235], ["N", 0.7244, 0.0472, 0.324]]}, "structure_after_r2scan": {"lattice_angstrom": [[11.355, 0.304, -0.192], [0.304, 11.84, -0.303], [-0.192, -0.303, 11.53]], "sites_fractional": [["Ga", 0.5197, 0.7483, 0.5623], ["O", 0.9611, 0.6085, 0.8081], ["O", 0.1933, 0.5088, 0.3744], ["O", 0.255, 0.5121, 0.9198], ["Ga", 0.0639, 0.8917, 0.6527], ["Er", 0.9895, 0.4809, 0.3861], ["O", 0.6762, 0.4021, 0.7619], ["Ga", 0.9879, 0.526, 0.6744], ["Ga", 0.2652, 0.4655, 0.7407], ["Ga", 0.2612, 0.5408, 0.2361], ["Ga", 0.5703, 0.9401, 0.3786], ["O", 0.0943, 0.3429, 0.4629], ["O", 0.6616, 0.9835, 0.5226], ["O", 0.0877, 0.0313, 0.6076], ["Ga", 0.141, 0.9107, 0.9007], ["Ga", 0.2174, 0.7746, 0.0893], ["Ga", 0.6294, 0.1059, 0.6373], ["O", 0.9815, 0.654, 0.3092], ["Ga", 0.3278, 0.7442, 0.7709], ["Ga", 0.4843, 0.2002, 0.4242], ["N", 0.1969, 0.8693, 0.7541], ["Ga", 0.9964, 0.1876, 0.8702], ["O", 0.944, 0.4651, 0.197], ["O", 0.3083, 0.2815, 0.9608], ["O", 0.0635, 0.0531, 0.9321], ["O", 0.0495, 0.513, 0.9899], ["O", 0.3377, 0.2706, 0.3665], ["Ga", 0.3295, 0.2736, 0.1935], ["O", 0.5151, 0.0741, 0.3167], ["O", 0.6519, 0.025, 0.7829], ["Ga", 0.3761, 0.2275, 0.6884], ["O", 0.3166, 0.4764, 0.5731], ["O", 0.4692, 0.6206, 0.7914], ["Ga", 0.8699, 0.2081, 0.372], ["O", 0.9075, 0.4007, 0.6222], ["O", 0.8857, 0.661, 0.0518], ["O", 0.2358, 0.2432, 0.5952], ["N", 0.5836, 0.2399, 0.9001], ["O", 0.6014, 0.268, 0.3461], ["Ga", 0.2796, 0.9889, 0.1961], ["Ga", 0.1076, 0.1417, 0.0734], ["N", 0.6875, 0.0665, 0.0874], ["N", 0.5136, 0.4808, 0.9916], ["Ga", 0.9296, 0.1002, 0.6152], ["Ga", 0.0045, 0.5996, 0.1507], ["Ga", 0.8801, 0.5467, 0.9304], ["Ga", 0.8104, 0.9457, 0.3628], ["Er", 0.5082, 0.4827, 0.6402], ["Er", 0.2131, 0.6429, 0.5296], ["Ga", 0.5963, 0.0965, 0.9464], ["O", 0.4744, 0.3076, 0.1508], ["O", 0.0914, 0.7969, 0.5252], ["O", 0.3324, 0.7306, 0.9584], ["N", 0.4876, 0.8206, 0.4191], ["O", 0.4659, 0.0427, 0.0024], ["Ga", 0.0669, 0.3055, 0.6166], ["O", 0.8066, 0.8611, 0.8853], ["O", 0.0246, 0.5872, 0.5424], ["Ga", 0.4245, 0.8851, 0.9936], ["Ga", 0.9198, 0.7949, 0.9858], ["O", 0.589, 0.835, 0.0178], ["N", 0.2614, 0.1362, 0.135], ["O", 0.2754, 0.9675, 0.9645], ["O", 0.6548, 0.7801, 0.6499], ["Ga", 0.4528, 0.3384, 0.9153], ["Ga", 0.4435, 0.6705, 0.3537], ["O", 0.9785, 0.1071, 0.1563], ["Ga", 0.1167, 0.6239, 0.8874], ["Ga", 0.5176, 0.4566, 0.159], ["N", 0.0861, 0.7748, 0.9606], ["O", 0.1123, 0.4221, 0.7228], ["O", 0.4391, 0.8641, 0.814], ["O", 0.843, 0.3604, 0.3851], ["Ga", 0.6486, 0.1482, 0.2376], ["O", 0.5123, 0.6034, 0.4931], ["Ga", 0.3238, 0.9661, 0.7256], ["O", 0.2831, 0.7272, 0.3863], ["Ga", 0.6815, 0.397, 0.3728], ["Ga", 0.6959, 0.9101, 0.1155], ["N", 0.499, 0.1912, 0.584], ["Ga", 0.8311, 0.139, 0.0753], ["Ga", 0.2506, 0.3775, 0.4602], ["O", 0.8681, 0.8899, 0.1105], ["O", 0.2113, 0.6261, 0.7429], ["Ga", 0.4017, 0.587, 0.9371], ["O", 0.3421, 0.1113, 0.7902], ["Ga", 0.8146, 0.0042, 0.8226], ["Er", 0.1831, 0.1006, 0.4833], ["O", 0.771, 0.1875, 0.6303], ["Ga", 0.732, 0.2874, 0.8855], ["N", 0.841, 0.1535, 0.9067], ["Ga", 0.9913, 0.9545, 0.1934], ["O", 0.3229, 0.9834, 0.5673], ["O", 0.6717, 0.4679, 0.2311], ["O", 0.8296, 0.8195, 0.4605], ["O", 0.3595, 0.8562, 0.1443], ["Ga", 0.1759, 0.3943, 0.0007], ["O", 0.9746, 0.9173, 0.3412], ["O", 0.2617, 0.9867, 0.3522], ["Ga", 0.65, 0.5005, 0.9071], ["O", 0.165, 0.6456, 0.1553], ["O", 0.7249, 0.6243, 0.8726], ["O", 0.2261, 0.4, 0.1579], ["N", 0.4024, 0.3738, 0.7599], ["Ga", 0.8043, 0.4093, 0.1394], ["O", 0.981, 0.1661, 0.4815], ["O", 0.0693, 0.2721, 0.9894], ["N", 0.7898, 0.4218, 0.9741], ["Er", 0.6323, 0.7806, 0.8389], ["O", 0.6548, 0.4185, 0.5291], ["O", 0.1379, 0.9138, 0.1486], ["Ga", 0.3266, 0.1199, 0.9608], ["O", 0.7851, 0.2615, 0.1687], ["Ga", 0.3253, 0.8709, 0.4461], ["O", 0.9998, 0.2112, 0.7188], ["Ga", 0.7605, 0.3471, 0.6295], ["O", 0.364, 0.7486, 0.6131], ["Ga", 0.9818, 0.7745, 0.4093], ["Ga", 0.7636, 0.8751, 0.5964], ["N", 0.8895, 0.9548, 0.6786], ["O", 0.6841, 0.8838, 0.2723], ["N", 0.4198, 0.5671, 0.2323], ["N", 0.783, 0.0921, 0.3247]]}, "run_times": ["r²SCAN and HSE06 on the channel's crystal in our DFT code (4 atoms): 11 s on 16 vCPUs (Intel Xeon).", "melt, quench and vibrations of the glass with PET-MAD, 6 runs (123 atoms): 2,639 to 4,099 s each on 4 vCPUs (AMD EPYC).", "r²SCAN relaxation of the glass in our DFT code, 6 runs (123 atoms): 236 to 923 s each on 16 vCPUs (Intel Xeon).", "levels of the glass in our DFT code, once with HSE06 and twice with dielectric-dependent PBE0, 6 runs (123 atoms): 401 to 797 s each on 16 vCPUs (AMD EPYC, Intel Xeon).", "melt and quench of the insulator on the channel with PET-MAD, 10 runs (311 atoms): 807 to 2,038 s each on 16 vCPUs (AMD EPYC, Intel Xeon).", "r²SCAN relaxation of the stack in our DFT code, 10 runs (401 atoms): 485 to 1,051 s each on 16 vCPUs (AMD EPYC, Intel Xeon)."]}